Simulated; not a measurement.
{"formula": "Hf2(AsO4)2(SO4)", "space_group": "Cc", "property": "band gap", "method": {"name": "HSE06, without phonons or spin–orbit coupling, but for the values that name the coupling", "program": "dft"}, "notes": ["The change that spin–orbit coupling makes to the gap is from HSE06 made self-consistent with it."], "values": {"band_gap_eV": 6.87, "gap_type": "direct", "valence_top_at": "Γ", "conduction_bottom_at": "Γ", "least_direct_gap_eV": 6.87, "band_gap_with_spin_orbit_eV": 6.86, "least_direct_gap_with_spin_orbit_eV": 6.86}, "structure": {"cell": {"a": 15.705, "b": 9.029, "c": 9.437, "beta": 124.31}, "sites": [["Hf", "4a", 0, 0.2501, 0], ["Hf", "4a", 0.2172, 0.2498, 0.6451], ["As", "4a", 0.1126, 0.037, 0.8248], ["As", "4a", 0.4696, 0.1077, 0.8232], ["S", "4a", 0.248, 0.3883, 0.3173], ["O", "4a", 0.039, 0.0668, 0.1501], ["O", "4a", 0.0359, 0.1429, 0.8518], ["O", "4a", 0.0721, 0.3274, 0.5059], ["O", "4a", 0.1608, 0.3192, 0.1597], ["O", "4a", 0.1929, 0.1435, 0.8051], ["O", "4a", 0.1862, 0.072, 0.4962], ["O", "4a", 0.2365, 0.3737, 0.4604], ["O", "4a", 0.2557, 0.4541, 0.7874], ["O", "4a", 0.3435, 0.3135, 0.3593], ["O", "4a", 0.369, 0.2072, 0.7838], ["O", "4a", 0.4558, 0.0724, 0.3436], ["O", "4a", 0.4836, 0.1273, 0.6616]], "relaxed_in": "r²SCAN", "starting_structure": "a guess, made by putting other elements into another crystal's structure, and relaxing or resizing it with learned potentials"}, "ground_state": {"method": "r²SCAN", "program": "dft", "energy_above_hull_meV_per_atom": 0, "band_gap_eV": 5.63, "band_gap_with_spin_orbit_eV": 5.63, "magnetic_order": "none"}, "notes_on_the_results": {"on_the_method": {"known_error": "In our tests on 19 crystals other than halides to which it gave over 6 eV, HSE06 missed the measured gap, mostly an edge of absorption, by 0.65 eV on average, and was usually too narrow."}}, "run_times": {"this_property": ["HSE06 single point with band energies (34 atoms, 2×2×2 k-mesh, bands at 2 k-points): 39 s on 16 vCPUs (AMD EPYC).", "HSE06 single point (34 atoms, 2×2×2 k-mesh): 23 s on 16 vCPUs (AMD EPYC).", "HSE06+SOC single point (34 atoms, 2×2×2 k-mesh): 80 s on 32 vCPUs (AMD EPYC).", "Together these used 59 vCPU-minutes."]}}